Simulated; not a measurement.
{"material": "amorphous SiO₂/largely crystalline HfO₂ with an oxide layer of Y", "family": "dipole layers between amorphous silica and largely crystalline hafnia", "design": {"dopant": "Y", "codopant": null, "share": 50}, "added_cations_1e14_per_cm2": {"Y": 7.26}, "method": "Learned potentials made this structure. NEP89 quenched the two films, and PET-MAD relaxed them, and then, with every mass set to 25 u, melted the middle of the stack at 5000 K, held it at 3200 K for 4.5 ps, cooled it to 1400 K in 9 ps and then to 100 K, and relaxed it. r²SCAN at 500 eV (PAW, Γ point, dipole correction) then relaxed it for up to 12 steps, towards 0.12 eV/Å. Atoms tagged 0 stayed where the potentials put them, and those tagged 2 moved as one body. The undoped stacks' and crystalline oxides' values were calculated beforehand in the DFT code, with the same PAW files. A threshold shift is the vacuum step of a blank, which is the same stack with a layer of HfO₂, less this stack's.", "check_against_measurements": "This method missed its check: for six elements, differences between mean shifts were 0.32 V off, where 0.25 was allowed and predicting no change gives 0.44. That supports a large change's direction, and not its size. The other quantities are unchecked. Measured with Y alone, in other stacks: −0.14 V for 0.1 nm of its oxide, and −0.22 V for 0.7 nm (Zheng et al., IEEE Transactions on Electron Devices, 2022).", "limits": "There is no silicon channel, gate metal or fixed charge, and the layer was put at the interface by hand. The potentials have no explicit long-range electrostatics. PET-MAD's energies favour large dipoles more than r²SCAN's do, so it probably exaggerates differences between layers. The slab's free faces can set its gap. The melt's height is fixed by an assumed volume for each oxide, which the added thickness mostly repeats.", "note": "This is one small glass. Its step scatters from glass to glass by 0.6 to 1.2 V, depending on the layer, so only the mean of many is a prediction. A state's shares are as the DFT code divides it among the atoms, and another division would give other shares.", "zero_of_the_shifts": "The blank only adds HfO₂ to HfO₂, which should shift nothing, yet its vacuum step lies 0.26 ± 0.05 V from that of the stack with no layer, for an unknown cause. So the zero of these shifts is unsure by about that much, and those from the blank were mostly more negative than the measured ones.", "threshold_shift_of_all_cells_V": {"mean": -0.468, "standard_error": 0.07, "cells": 128, "mean_from_the_stack_with_no_layer": -0.203}, "r2SCAN": {"vacuum_step_hafnia_less_silica_eV": -0.814, "slab_gap_eV": 4.25, "highest_filled_state_shares": {"Si": 0.0, "O": 0.96, "Hf": 0.04, "Y": 0.0}, "lowest_empty_state_shares": {"Si": 0.05, "O": 0.62, "Hf": 0.16, "Y": 0.17}, "threshold_shift_V": -0.786, "largest_force_left_eV_per_angstrom": 0.036, "dopants": {"Y": {"effective_coordination_number": 5.13, "oxygen_bond_angstrom": 2.246, "share_of_its_oxygens_on_Si": 0.48, "share_of_its_oxygens_on_Hf": 0.62}}, "Si_O_Si_bridges": 42, "oxygens_on_one_Si": 14, "O_O_bonds": 0}, "structure_from_the_learned_potentials": {"cell_angstrom": [10.5, 10.5, 29.0], "elements": "Si Si Si Si O Si O O O O O O O O Si O Si O O O O Si Si O Si O Si Si O Si O Si O O Si O O Si Si O Si O O O Si O Si O O O O O O O O Si O O O Si O O O O O O Si O O O Si O O O O Hf Hf Hf O O Hf O Hf O Hf O O Hf O O Hf Hf O O Hf Hf O O Hf Hf O O O O Hf O O Hf O Hf O O Hf O O O O O O O Hf O O O O Hf Hf O O O O O Hf Hf O O O O O O O O Hf Hf O O Y O O O Y Y Y Y Y O O O Y O O O Y O", "tags": "10110101010010101001100110010000001010010001110011011111001011010101111012222222211112211112212111111122111221212121221211121121221112221212222211111111111111111111", "positions_angstrom": [[3.835, 1.304, 10.86], [0.029, 0.477, 6.122], [1.388, 4.298, 10.426], [1.097, 1.353, 9.696], [0.359, 4.674, 5.482], [8.57, 1.372, 10.398], [9.82, 3.483, 7.504], [7.45, 1.087, 11.545], [0.684, 6.24, 7.692], [4.166, 1.342, 12.414], [0.181, 1.954, 5.47], [3.672, 9.9, 7.774], [9.913, 7.77, 9.858], [10.15, 7.222, 5.493], [4.234, 4.033, 9.343], [7.643, 7.976, 5.571], [10.211, 6.423, 9.019], [6.54, 6.491, 7.369], [8.519, 3.264, 5.202], [4.519, 0.032, 10.109], [7.711, 8.434, 12.502], [5.299, 6.483, 8.381], [2.772, 0.63, 7.172], [1.627, 4.26, 12.044], [7.399, 1.421, 13.151], [7.267, 3.893, 7.424], [9.726, 9.904, 8.642], [2.13, 5.446, 13.059], [4.418, 3.445, 7.873], [9.18, 8.419, 5.998], [9.658, 9.838, 5.322], [4.358, 3.107, 6.303], [4.987, 6.878, 5.291], [2.139, 1.494, 8.4], [7.749, 4.48, 13.402], [1.559, 10.446, 6.33], [2.424, 9.494, 12.568], [0.732, 6.16, 6.062], [6.57, 6.749, 5.781], [5.188, 8.02, 8.992], [3.713, 6.039, 5.953], [9.44, 8.628, 7.617], [3.912, 6.239, 7.557], [4.415, 2.762, 10.363], [4.082, 9.207, 9.219], [4.463, 8.04, 12.451], [8.556, 4.02, 8.379], [9.779, 0.637, 7.566], [2.185, 1.146, 10.934], [7.152, 3.06, 12.895], [2.232, 6.563, 5.56], [8.475, 10.481, 9.525], [5.311, 5.28, 9.501], [7.723, 5.652, 12.3], [8.38, 2.84, 9.599], [6.13, 5.309, 16.052], [7.074, 5.351, 5.131], [8.817, 5.601, 8.702], [10.095, 1.287, 11.082], [9.993, 3.36, 5.893], [0.362, 5.52, 10.232], [0.774, 2.973, 9.784], [3.708, 4.437, 5.605], [0.622, 10.243, 9.438], [3.584, 1.677, 6.214], [6.37, 4.895, 14.35], [7.146, 3.866, 5.799], [2.792, 4.651, 9.699], [2.98, 8.44, 10.183], [9.115, 4.193, 14.124], [2.975, 8.17, 11.799], [5.812, 2.971, 5.569], [2.635, 4.737, 17.973], [0.768, 6.713, 23.816], [7.772, 6.713, 23.809], [4.271, 0.094, 22.339], [6.02, 2.758, 23.439], [7.771, 0.096, 22.34], [6.02, 4.229, 22.047], [9.523, 6.758, 21.854], [9.52, 2.758, 23.446], [8.822, 7.114, 14.521], [5.674, 8.795, 16.649], [7.9, 8.026, 19.273], [0.704, 0.161, 12.571], [6.022, 6.757, 21.854], [9.521, 4.229, 22.055], [4.523, 4.326, 18.628], [7.641, 4.778, 16.462], [5.653, 6.834, 15.779], [8.488, 9.122, 14.483], [7.771, 5.344, 22.336], [7.767, 3.906, 23.867], [4.011, 2.348, 18.824], [0.771, 5.346, 22.342], [7.825, 4.469, 18.48], [9.304, 3.268, 19.004], [5.14, 8.16, 18.465], [0.722, 4.274, 18.608], [2.44, 1.106, 19.645], [9.963, 9.63, 15.965], [5.829, 0.291, 17.75], [2.517, 1.509, 21.857], [2.52, 9.482, 22.055], [9.683, 1.488, 19.798], [0.716, 0.182, 20.222], [10.485, 8.25, 18.669], [0.769, 0.096, 22.342], [6.022, 1.506, 21.856], [6.103, 7.023, 19.696], [2.517, 6.76, 21.858], [7.805, 0.564, 20.121], [4.271, 5.345, 22.338], [1.072, 1.075, 14.169], [4.272, 6.711, 23.812], [4.886, 4.31, 16.464], [9.52, 9.48, 22.05], [4.271, 3.904, 23.865], [4.244, 0.226, 20.215], [6.021, 9.478, 22.05], [5.929, 1.181, 19.533], [9.494, 0.759, 17.953], [7.816, 5.592, 20.163], [0.77, 1.464, 23.817], [1.118, 2.64, 19.654], [9.609, 6.886, 19.734], [2.52, 2.758, 23.442], [6.101, 5.669, 18.143], [7.769, 9.155, 23.867], [0.767, 9.156, 23.868], [0.605, 5.523, 20.178], [0.609, 3.628, 16.58], [9.106, 9.321, 17.792], [2.519, 8.008, 23.443], [4.271, 9.153, 23.866], [0.771, 3.906, 23.869], [3.483, 2.453, 15.135], [7.771, 1.463, 23.816], [4.551, 5.516, 20.177], [4.27, 1.462, 23.811], [2.521, 4.231, 22.053], [9.52, 1.509, 21.86], [6.021, 8.007, 23.439], [9.52, 8.007, 23.44], [6.315, 9.018, 14.515], [2.076, 0.806, 17.648], [2.609, 4.325, 15.761], [1.238, 5.572, 14.422], [6.397, 3.115, 18.968], [4.1, 9.763, 15.786], [4.02, 1.176, 16.767], [9.751, 5.51, 15.616], [0.39, 1.17, 16.17], [4.826, 3.08, 13.566], [9.366, 7.301, 11.987], [2.095, 6.846, 12.199], [3.573, 4.965, 13.642], [6.045, 1.192, 14.03], [4.536, 10.028, 13.671], [7.664, 8.802, 16.55], [10.172, 9.084, 13.052], [8.619, 0.72, 13.916], [6.255, 7.12, 13.36], [9.619, 5.646, 18.017]]}, "structure_after_r2SCAN": {"cell_angstrom": [10.5, 10.5, 29.0], "elements": "Si Si Si Si O Si O O O O O O O O Si O Si O O O O Si Si O Si O Si Si O Si O Si O O Si O O Si Si O Si O O O Si O Si O O O O O O O O Si O O O Si O O O O O O Si O O O Si O O O O Hf Hf Hf O O Hf O Hf O Hf O O Hf O O Hf Hf O O Hf Hf O O Hf Hf O O O O Hf O O Hf O Hf O O Hf O O O O O O O Hf O O O O Hf Hf O O O O O Hf Hf O O O O O O O O Hf Hf O O Y O O O Y Y Y Y Y O O O Y O O O Y O", "tags": "10110101010010101001100110010000001010010001110011011111001011010101111012222222211112211112212111111122111221212121221211121121221112221212222211111111111111111111", "positions_angstrom": [[3.977, 1.347, 10.821], [0.029, 0.477, 6.122], [1.478, 4.374, 10.427], [1.132, 1.366, 9.714], [0.359, 4.674, 5.482], [8.659, 1.397, 10.392], [9.82, 3.483, 7.504], [7.58, 1.154, 11.584], [0.684, 6.24, 7.692], [4.429, 1.387, 12.345], [0.181, 1.954, 5.47], [3.672, 9.9, 7.774], [9.978, 7.8, 9.813], [10.15, 7.222, 5.493], [4.251, 4.086, 9.316], [7.643, 7.976, 5.571], [10.216, 6.423, 9.014], [6.54, 6.491, 7.369], [8.519, 3.264, 5.202], [4.684, 0.141, 9.996], [8.15, 8.549, 12.49], [5.299, 6.483, 8.381], [2.772, 0.63, 7.172], [1.861, 4.406, 12.019], [7.712, 1.579, 13.161], [7.267, 3.893, 7.424], [9.726, 9.904, 8.642], [2.514, 5.584, 12.951], [4.418, 3.445, 7.873], [9.18, 8.419, 5.998], [9.658, 9.838, 5.322], [4.358, 3.107, 6.303], [4.987, 6.878, 5.291], [2.139, 1.494, 8.4], [8.176, 4.646, 13.329], [1.559, 10.446, 6.33], [2.752, 9.634, 12.649], [0.732, 6.16, 6.062], [6.57, 6.749, 5.781], [5.231, 8.04, 8.955], [3.713, 6.039, 5.953], [9.44, 8.628, 7.617], [3.912, 6.239, 7.557], [4.455, 2.866, 10.387], [4.184, 9.274, 9.194], [4.782, 8.176, 12.418], [8.556, 4.02, 8.379], [9.779, 0.637, 7.566], [2.323, 1.142, 10.9], [7.562, 3.215, 12.84], [2.232, 6.563, 5.56], [8.502, 10.504, 9.543], [5.355, 5.295, 9.499], [8.09, 5.802, 12.214], [8.423, 2.854, 9.601], [6.718, 5.524, 16.019], [7.074, 5.351, 5.131], [8.817, 5.601, 8.702], [10.222, 1.319, 11.019], [9.993, 3.36, 5.893], [0.393, 5.556, 10.256], [0.903, 3.016, 9.839], [3.708, 4.437, 5.605], [0.646, 10.256, 9.408], [3.584, 1.677, 6.214], [6.855, 5.085, 14.312], [7.146, 3.866, 5.799], [2.828, 4.754, 9.622], [3.12, 8.602, 10.235], [9.601, 4.395, 13.95], [3.265, 8.326, 11.837], [5.812, 2.971, 5.569], [3.304, 5.016, 17.886], [1.515, 7.052, 23.675], [8.518, 7.052, 23.668], [5.018, 0.433, 22.197], [6.767, 3.098, 23.298], [8.517, 0.435, 22.199], [6.767, 4.568, 21.905], [10.27, 7.097, 21.712], [10.266, 3.097, 23.304], [9.334, 7.269, 14.478], [6.228, 9.06, 16.563], [8.569, 8.315, 19.114], [1.013, 0.324, 12.545], [6.768, 7.096, 21.712], [10.268, 4.569, 21.914], [5.188, 4.606, 18.543], [8.245, 4.964, 16.356], [6.185, 7.04, 15.713], [8.953, 9.271, 14.403], [8.518, 5.683, 22.195], [8.513, 4.245, 23.725], [4.739, 2.634, 18.717], [1.518, 5.685, 22.2], [8.515, 4.741, 18.377], [9.996, 3.555, 18.915], [5.757, 8.429, 18.384], [1.395, 4.557, 18.507], [3.188, 1.378, 19.493], [10.522, 9.894, 15.822], [6.553, 0.579, 17.622], [3.264, 1.849, 21.715], [3.266, 9.821, 21.914], [10.432, 1.77, 19.666], [1.464, 0.472, 20.083], [11.124, 8.572, 18.481], [1.515, 0.435, 22.201], [6.769, 1.845, 21.715], [6.792, 7.312, 19.561], [3.264, 7.1, 21.717], [8.545, 0.85, 19.982], [5.017, 5.684, 22.196], [1.456, 1.345, 14.036], [5.019, 7.05, 23.67], [5.503, 4.471, 16.43], [10.266, 9.82, 21.909], [5.018, 4.243, 23.723], [4.993, 0.525, 20.087], [6.768, 9.818, 21.908], [6.666, 1.475, 19.412], [10.227, 1.041, 17.823], [8.523, 5.904, 20.021], [1.517, 1.803, 23.675], [1.839, 2.912, 19.502], [10.305, 7.199, 19.573], [3.267, 3.097, 23.301], [6.766, 5.94, 17.986], [8.516, 9.494, 23.725], [1.514, 9.495, 23.726], [1.311, 5.854, 20.028], [1.266, 3.869, 16.494], [9.707, 9.624, 17.634], [3.266, 8.348, 23.302], [5.018, 9.492, 23.724], [1.517, 4.245, 23.728], [3.948, 2.76, 14.978], [8.517, 1.802, 23.674], [5.273, 5.831, 20.061], [5.016, 1.801, 23.67], [3.267, 4.57, 21.912], [10.267, 1.848, 21.718], [6.768, 8.346, 23.298], [10.266, 8.346, 23.298], [6.74, 9.209, 14.418], [2.889, 1.129, 17.5], [3.224, 4.634, 15.685], [1.765, 5.757, 14.379], [7.097, 3.404, 18.87], [4.654, 10.093, 15.785], [4.843, 1.598, 16.588], [10.3, 5.645, 15.499], [1.15, 1.412, 16.121], [5.166, 3.238, 13.273], [9.786, 7.363, 11.992], [2.367, 6.99, 12.13], [4.023, 5.155, 13.375], [6.352, 1.439, 14.06], [4.896, 10.168, 13.656], [8.212, 9.063, 16.431], [10.583, 9.2, 12.996], [8.966, 0.863, 13.829], [6.644, 7.281, 13.3], [10.283, 5.922, 17.873]]}, "run_times": ["melt and quench of 2 cells with the learned potential PET-MAD, 64 runs (164 atoms): 2,638 to 8,267 s each on 4 vCPUs (AMD EPYC, Intel Xeon).", "r²SCAN relaxation, 128 runs (164 atoms): 107 to 719 s each on 16 vCPUs (AMD EPYC, Intel Xeon).", "HSE06 single point, 4 runs (164 atoms): 399 to 619 s each on 16 vCPUs (AMD EPYC, Intel Xeon)."]}